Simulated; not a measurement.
{"formula": "Cs2NaErCl6", "space_group": "Fm-3m", "property": "point defect", "of": {"defect": "Zr on Er's site"}, "method": {"name": "r²SCAN+rVV10 supercell at one k-point, searched from several starting structures in PBEsol, corrected for its size, and set against HSE06's band edges", "program": "VASP 6.6.1, with our DFT code for the band edges and the permittivity, and pydefect 0.10.1 for the correction"}, "notes": ["Charges from +1 to −3 were calculated, in a supercell of 50 atoms whose images lie 10.6 Å apart. There, at one mean-value k-point, away from Γ, VASP relaxed 20 defect structures with PBEsol, and then, with r²SCAN+rVV10, the best at each charge that the defect held. A relaxation stops, often at its first step in the second functional, once it is predicted to gain under 4 meV more in the first or 8 meV in the second, and that gain is counted. One that runs out of steps may have up to 50 meV left. The size correction (after Kumagai and Oba) uses a static permittivity of 7.1.", "Where Zr has a partly filled d or f shell, its levels are less sure, since r²SCAN misplaces such a shell.", "Each charge's spin was chosen at a k-point that splits degenerate levels, and in PBEsol unless another came close there, so a higher one may be the true one. Only the nearest neighbours are listed, so longer bonds may be left out. HSE06 often makes so wide a gap too narrow, by a few tenths of an eV or, in the widest, by over 2 eV, so levels may lie further from one edge or both than is given, and one just inside the true gap may be missed. The edges' error also passes into the formation energies of charged states, and of those with a shallow or localised carrier.", "The remaining notes are on the crystal's structure and ground state.", "Er is calculated as trivalent, with its 4f electrons held in the core, so their moment and levels are left out. Its PAW file is pslibrary's, regenerated with an added f projector that was set by agreement with VASP.", "The gap in r²SCAN+rVV10 is usually too narrow, but the 4f levels that are left out, above all Pr's and Tb's, can really lie inside a wide gap, and make the real one narrower still."], "caution": "Some of these results are doubtful; see the notes after them.", "structure": {"cell": {"a": 10.59}, "sites": [["Cs", "8c", 0.25, 0.25, 0.25], ["Na", "4a", 0, 0, 0], ["Er", "4b", 0.5, 0.5, 0.5], ["Cl", "24e", 0.2555, 0, 0]], "relaxed_in": "r²SCAN+rVV10", "starting_structure": "a calculated one from the Materials Project"}, "values": {"host_band_gap_eV": 6.71, "stable_charges": [1, 0, -1], "transition_levels": [{"charges": "+1/0", "above_valence_band_eV": 4.13, "below_conduction_band_eV": 2.58}, {"charges": "0/-1", "above_valence_band_eV": 5.6, "below_conduction_band_eV": 1.12}], "formation_energy_with_fermi_level_at_valence_band_top_eV": {"+1": -3.99, "0": 0.14, "-1": 5.74, "-2": 12.66}, "formation_energy_with_fermi_level_in_mid_gap_eV": -0.63, "growth_for_these_energies": {"favours_the_defect": "most", "chemical_potentials_from_elements_at_0_K_eV": {"Zr": -0.15, "Er": -2.75}, "in_equilibrium_with": ["solid NaCl from the Materials Project", "solid CsCl from the Materials Project", "solid ZrCl from the Materials Project", "solid Cs₂ZrCl₆ from the Materials Project"]}, "unpaired_electrons_outside_4f_shells": {"+1": 0, "0": 1, "-1": 2}, "capture_of_a_carrier": {"charge_before": 0, "captures": "hole", "zero_phonon_line_eV": 4.13, "relaxation_energy_eV": 0.82, "mean_phonon_energy_meV": 31, "huang_rhys_factor": 26.4, "classical_barrier_to_nonradiative_capture_eV": 3.31, "emission_peak_if_radiative_eV": 3.31, "emission_width_at_300_K_eV": 0.51}}, "ground_state": {"method": "r²SCAN+rVV10", "program": "our DFT code", "energy_above_hull_meV_per_atom": 0, "magnetic_order_without_4f_moments": "none"}, "notes_on_the_results": {"notes": ["Aligned by the mean electrostatic potential, HSE06's valence-band top lies 0.56 eV below r²SCAN+rVV10's, and its conduction-band bottom 0.31 eV above r²SCAN+rVV10's, whose gap is 5.85 eV with the supercell's settings. The 4f electrons of Er are held in the core, so any band edge, level or trapping that they would bring is left out. Unless it is said below, a deep level stays put while those edges move, so its depth changes by that edge's shift.", "At a charge of +1, it has 6 Cl at 2.48 Å, where Er had 6 Cl at 2.59 Å. At a charge of 0, with one unpaired electron and 96% of the atoms' spin on one Zr, it has 6 Cl at 2.53 to 2.56 Å, where Er had 6 Cl at 2.59 Å. At a charge of −1, with two unpaired electrons and 97% of the atoms' spin on one Zr, it has 6 Cl at 2.64 Å, where Er had 6 Cl at 2.59 Å.", "At a charge of 0 the defect can capture a hole from the valence-band top, which frees 4.13 eV. The atoms then move, by 4.5 amu^½ Å in mass-weighted distance, and give 0.82 eV to phonons, so the emission peaks at 3.31 eV. Of that relaxation, 0.39 eV is the correction for the cell's size, mostly for the ions' polarisation beyond it. The motion and its forces are only those within the cell. By the forces that set off that motion, the phonons' mean energy is 31 meV, and so the Huang–Rhys factor is 26. That makes the band 0.38 eV wide at half its height in the cold, and 0.51 eV at 300 K. The two states' parabolas cross 3.3 eV up, which is the classical barrier to capture without light. Any error in HSE06's gap passes into these energies. Stiff modes rule the phonons' mean energy, so the Huang–Rhys factor is a lower bound. This isn't the light of a transition within Zr's own d or f shells, which wasn't calculated. The hole is taken from its band's edge, though by this method it first traps itself in this crystal, by 0.93 eV, which would lower the zero-phonon line by as much. In our tests in GaN, this method's emission peaks were 0.15 to 0.9 eV too low.", "These numbers aren't settled, and are only for information. With the Fermi level at the valence-band top, the formation energy came out at 21.59 eV at a charge of −3.", "Cl₂ is taken as no richer than at 1000 K and 1 bar, and all else is at 0 K. With the Fermi level less than 3.99 eV above the valence-band top, or less than 0.98 eV below the conduction-band bottom, its energy is below zero, so it would form until it had pushed the Fermi level back."], "on_the_method": {"known_error": "Twenty donors' levels were 0.15 eV from measured ones on average, but the seven deeper than 0.1 eV were 0.4 off and the worst 1.4; formation energies were 0.5 eV off for Schottky and Frenkel pairs, nearly all in halides, and a like calculation of neutral oxygen vacancies was 0.8 eV off."}}, "run_times": {"this_property": ["Our DFT code, r²SCAN single point, 2 runs (10 atoms): 7 s (3×3×3 k-mesh) and 7 s (5×5×5 k-mesh) on 4 vCPUs (AMD EPYC).", "Our DFT code, r²SCAN single point with band energies, 3 runs (10 atoms): from 7 s (3×3×3 k-mesh, bands at 2 k-points) to 10 s (3×3×3 k-mesh, bands at 20 k-points) on 4 vCPUs (AMD EPYC), summing to 26 s.", "Our DFT code, HSE06 single point (10 atoms, 16 k-points): 16 s on 16 vCPUs (AMD EPYC).", "Our DFT code, r²SCAN DFPT Γ-point phonons, permittivity and Born charges with their ground state (10 atoms, 3×3×3 k-mesh, 4×4×4 k-mesh for the field's response in a reduced basis, 10×10×10 k-mesh for the sum of the electric susceptibility): 4.0 min on 4 vCPUs (AMD EPYC).", "pydefect, finite-size charge corrections, 24 runs: 2 to 4 s each on 4 vCPUs, summing to 62 s.", "Its runs, timed or not, include those on the perfect crystal, and any on an element, but not those behind its hull of competing phases."]}}